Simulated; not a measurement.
{"formula": "Cs2VIBr5", "space_group": "I4mm", "property": "Bader charges", "method": {"name": "r²SCAN+U+rVV10 (U = 1 eV on V), with Bader's analysis of the density", "program": "our DFT code", "known_error": "In our tests on over 100 crystals, our DFT code's and VASP's mean charges of an element differed by 0.01 e in the median, and by about 0.3 e at most, in perchlorates, where our DFT code's match a calculation with all the electrons."}, "notes": ["A Bader charge is not an oxidation state: in a salt it's usually smaller, and in an alloy it also counts how the atoms share the space.", "Our own script averages the atoms' charges, and gives any maximum of the density on a bond between two like atoms of a non-metal or metalloid to those atoms.", "The values leave out spin–orbit coupling.", "The remaining notes are on the crystal's structure and ground state.", "The ground state's two gaps alone don't show whether spin–orbit coupling has inverted the bands.", "In our tests on five chlorides and bromides, the gap in r²SCAN with a U was up to 1.5 eV too narrow.", "With spin–orbit coupling a gap in r²SCAN+U+rVV10 is usually too narrow, unless the bands are inverted, so it needn't be nearer the real one than the gap without.", "r²SCAN+U+rVV10 can choose the wrong magnetic order, or give one to a crystal that really has none.", "A U can give moments to a compound with one d electron that really has none, as it does the metal SrVO₃, and VO₂, whose ions really pair."], "caution": "The crystal's structure or ground state is in some doubt; see the notes after the results.", "values": {"mean_charges_e": {"Cs": 0.85, "V": 1.72, "I": -0.5, "Br": -0.58}, "mean_basin_volumes_Å3": {"Cs": 36.5, "V": 9.6, "I": 43.5, "Br": 36.6}}, "structure": {"cell": {"a": 7.613, "c": 10.689}, "sites": [["Cs", "4b", 0, 0.5, 0], ["V", "2a", 0, 0, 0.2473], ["I", "2a", 0, 0, 0.5048], ["Br", "2a", 0, 0, 0.0126], ["Br", "8c", 0.2306, 0.2306, 0.2506]], "relaxed_in": "r²SCAN+U+rVV10 (U = 1 eV on V)", "starting_structure": "a calculated one from the Alexandria database"}, "ground_state": {"method": "r²SCAN+U+rVV10", "program": "our DFT code", "energy_above_hull_meV_per_atom": 69, "magnetic_order": "ferromagnetic", "kind_of_order_is_decided_in_this_method": false}, "notes_on_the_results": {"notes": ["The remaining notes are on the crystal's structure and ground state.", "The magnetic order is undecided, since the lowest states are too close to rank with confidence. The spins lie 7.6 Å or more apart and hardly couple, so they would be paramagnetic at all but the lowest temperatures.", "The gap depends on the order: in r²SCAN+U+rVV10 and on the same k-points, another state, with opposed spins and no net moment, has a gap that is 0.14 eV wider."]}, "run_times": {"this_property": ["Our DFT code, r²SCAN+U+rVV10 single point with Bader charges (9 atoms, 128 k-points, spin-polarised): 43 s on 16 vCPUs (Intel Xeon)."]}}